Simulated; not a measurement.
{"formula": "NiCu6Au5", "space_group": "Cmmm", "property": "Bader charges", "method": {"name": "r²SCAN, with Bader's analysis of the density", "program": "our DFT code", "known_error": "In our tests on over 100 crystals, our DFT code's and VASP's mean charges of an element differed by 0.01 e in the median, and by about 0.3 e at most, in perchlorates, where our DFT code's match a calculation with all the electrons."}, "notes": ["Sites are numbered by element in the order of the structure's list, and are given only where an element's atoms differ by 0.05 e or more.", "A Bader charge is not an oxidation state: in a salt it's usually smaller, and in an alloy it also counts how the atoms share the space.", "Our own script averages the atoms' charges, and gives any maximum of the density on a bond between two like atoms of a non-metal or metalloid to those atoms.", "Electrons between the atoms, as in an electride, count as an atom's unless the density has a maximum there.", "The values leave out spin–orbit coupling."], "structure": {"cell": {"a": 3.914, "b": 11.767, "c": 7.264}, "sites": [["Ni", "2a", 0, 0, 0], ["Cu", "4l", 0, 0.5, 0.2425], ["Cu", "8n", 0, 0.1616, 0.2418], ["Au", "2d", 0, 0, 0.5], ["Au", "4i", 0, 0.3393, 0], ["Au", "4j", 0, 0.3324, 0.5]], "relaxed_in": "r²SCAN", "starting_structure": "a calculated one from the Alexandria database"}, "values": {"mean_charges_e": {"Ni": 0.12, "Cu": 0.3, "Au": -0.39}, "charges_of_unlike_sites_e": {"Au1": -0.34, "Au2": -0.47, "Au3": -0.32}, "mean_basin_volumes_Å3": {"Ni": 11.8, "Cu": 11.1, "Au": 17.8}}, "ground_state": {"method": "r²SCAN", "program": "our DFT code", "energy_above_hull_meV_per_atom": 22, "magnetic_order": "none"}, "run_times": {"this_property": ["Our DFT code, r²SCAN single point with Bader charges (12 atoms, 540 k-points): 47 s on 4 vCPUs (AMD EPYC)."]}}